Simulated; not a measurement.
{"series": "Core levels after adsorption of the compounds MCl5 on bare NiAl(110)", "what_changes": "the central atom M", "about": "These values are gathered from the members' own records, and the series may have further members that aren't given here. A pair of members is compared in the methods that have both. The methods disagree on it if two put it in opposite orders, each by more than any stated margin, and it's otherwise too close to tell if one is within that margin. Signs are counted likewise. A percentage is null where the mean size is within the margin. Agreement between methods doesn't show that they're right.", "quantities": [{"quantity": "shift of the named atom's line from the free molecule's, in eV", "methods_and_checks": ["Plane-wave PAW DFT in VASP 6.6.1, as the difference of total energies with and without a core hole, corrected on a surface for the hole's periodic images. Each functional takes the same structure, which r²SCAN+rVV10 in our DFT code relaxed, mostly from a learned potential's proposal. Each element's binding energies are tied to one measured line, so the functionals' agreement on their size shows little, and it's their changes between members that test them. The runs have a frozen core, and on our test molecules r²SCAN's 2p shifts of Al, Si, P and S were on average 6 to 7% larger than all-electron PySCF's, by up to 0.6 eV, and some metals' were off by as large a share or more. A small shift whose initial- and final-state parts nearly cancel can be off by a larger one. A member with unlike atoms of an element gives the sort that its note names. Unless the quantity names an element, that atom can be of another element from one member to the next, as the one that binds comes first. Outside metals each face has its own zero, its vacuum level, so a change of binding energy between faces includes that of their potentials, and spectra wouldn't show it as it stands. Members can differ in their site and coverage, and their own records have the known errors."], "members": [{"member": "NbCl5", "note": "3d5/2 of Nb in NbCl5, bonded to 5 Cl, and to Ni of the surface; counted from free NbCl5's Nb bonded to 5 Cl; its own record has a doubt; its sort is unchecked against measurements", "r²SCAN": -5.89, "RPBE": -5.52, "PBEsol": -5.22}, {"member": "TaCl5", "note": "4f7/2 of Ta in TaCl5, bonded to 5 Cl, and to Ni of the surface; counted from free TaCl5's Ta bonded to 5 Cl; its sort is unchecked against measurements", "r²SCAN": -4.39, "RPBE": -4.33, "PBEsol": -4.16}], "agreement": {"margin": 0.1, "all methods": {"on_each_member's_sign": {"agree": 2, "disagree": 0}, "on_each_pair's_order": {"agree": 1, "disagree": 0}}, "RPBE against r²SCAN": {"on_each_member's_sign": {"agree": 2, "disagree": 0}, "on_each_pair's_order": {"agree": 1, "disagree": 0}, "mean_difference": 0.215, "mean_absolute_difference_as_percent_of_the_mean_size": 4.2, "mean_absolute_difference_in_changes_between_members_as_percent_of_their_mean_size": 20.7}, "PBEsol against r²SCAN": {"on_each_member's_sign": {"agree": 2, "disagree": 0}, "on_each_pair's_order": {"agree": 1, "disagree": 0}, "mean_difference": 0.45, "mean_absolute_difference_as_percent_of_the_mean_size": 8.8, "mean_absolute_difference_in_changes_between_members_as_percent_of_their_mean_size": 29.3}}}, {"quantity": "Cl 2p3/2 binding energy from the Fermi level, in eV", "methods_and_checks": ["Plane-wave PAW DFT in VASP 6.6.1, as the difference of total energies with and without a core hole, corrected on a surface for the hole's periodic images. Each functional takes the same structure, which r²SCAN+rVV10 in our DFT code relaxed, mostly from a learned potential's proposal. Each element's binding energies are tied to one measured line, so the functionals' agreement on their size shows little, and it's their changes between members that test them. The runs have a frozen core, and on our test molecules r²SCAN's 2p shifts of Al, Si, P and S were on average 6 to 7% larger than all-electron PySCF's, by up to 0.6 eV, and some metals' were off by as large a share or more. A small shift whose initial- and final-state parts nearly cancel can be off by a larger one. A member with unlike atoms of an element gives the sort that its note names. Unless the quantity names an element, that atom can be of another element from one member to the next, as the one that binds comes first. Outside metals each face has its own zero, its vacuum level, so a change of binding energy between faces includes that of their potentials, and spectra wouldn't show it as it stands. Members can differ in their site and coverage, and their own records have the known errors."], "members": [{"member": "NbCl5", "note": "2p3/2 of Cl in NbCl5, bonded to Nb, and to Al of the surface; its sort is unchecked against measurements", "r²SCAN": 198.46, "RPBE": 198.53, "PBEsol": 198.62}, {"member": "MoCl5", "note": "2p3/2 of Cl in MoCl5, bonded to Mo, and to Al of the surface; its sort is unchecked against measurements", "r²SCAN": 198.49, "RPBE": 198.58, "PBEsol": 198.64}, {"member": "TaCl5", "note": "2p3/2 of Cl in TaCl5, bonded to Ta, and to Al of the surface; its sort is unchecked against measurements", "r²SCAN": 198.93, "RPBE": 198.93, "PBEsol": 198.96}, {"member": "WCl5", "note": "2p3/2 of Cl in WCl5, bonded to W, and to Al of the surface; its sort is unchecked against measurements", "r²SCAN": 198.68, "RPBE": 198.78, "PBEsol": 198.84}], "agreement": {"margin": 0.1, "all methods": {"on_each_member's_sign": {"agree": 4, "disagree": 0}, "on_each_pair's_order": {"agree": 5, "disagree": 0, "too_close_to_tell": 1}}, "RPBE against r²SCAN": {"on_each_member's_sign": {"agree": 4, "disagree": 0}, "on_each_pair's_order": {"agree": 5, "disagree": 0, "too_close_to_tell": 1}, "mean_difference": 0.065, "mean_absolute_difference_as_percent_of_the_mean_size": 0.0, "mean_absolute_difference_in_changes_between_members_as_percent_of_their_mean_size": 20.0}, "PBEsol against r²SCAN": {"on_each_member's_sign": {"agree": 4, "disagree": 0}, "on_each_pair's_order": {"agree": 5, "disagree": 0, "too_close_to_tell": 1}, "mean_difference": 0.125, "mean_absolute_difference_as_percent_of_the_mean_size": 0.1, "mean_absolute_difference_in_changes_between_members_as_percent_of_their_mean_size": 25.0}}}, {"quantity": "shift from the substrate's own line, of a surface atom that the species has changed, in eV", "methods_and_checks": ["Plane-wave PAW DFT in VASP 6.6.1, as the difference of total energies with and without a core hole, corrected on a surface for the hole's periodic images. Each functional takes the same structure, which r²SCAN+rVV10 in our DFT code relaxed, mostly from a learned potential's proposal. Each element's binding energies are tied to one measured line, so the functionals' agreement on their size shows little, and it's their changes between members that test them. The runs have a frozen core, and on our test molecules r²SCAN's 2p shifts of Al, Si, P and S were on average 6 to 7% larger than all-electron PySCF's, by up to 0.6 eV, and some metals' were off by as large a share or more. A small shift whose initial- and final-state parts nearly cancel can be off by a larger one. A member with unlike atoms of an element gives the sort that its note names. Unless the quantity names an element, that atom can be of another element from one member to the next, as the one that binds comes first. Outside metals each face has its own zero, its vacuum level, so a change of binding energy between faces includes that of their potentials, and spectra wouldn't show it as it stands. Members can differ in their site and coverage, and their own records have the known errors."], "members": [{"member": "NbCl5", "note": "2p3/2 of surface Ni bonded to 6 Al and 4 Ni, and to Nb of the species; its sort is unchecked against measurements", "r²SCAN": 0.39, "RPBE": 0.32, "PBEsol": 0.31}, {"member": "MoCl5", "note": "2p3/2 of surface Ni bonded to 6 Al and 4 Ni, and to Mo of the species; its sort is unchecked against measurements", "r²SCAN": 0.03, "RPBE": 0.02, "PBEsol": 0.03}, {"member": "TaCl5", "note": "2p3/2 of surface Ni bonded to 6 Al and 4 Ni, and to Ta of the species; its sort is unchecked against measurements", "r²SCAN": 0.55, "RPBE": 0.48, "PBEsol": 0.46}, {"member": "WCl5", "note": "2p3/2 of surface Ni bonded to 6 Al and 4 Ni, and to W of the species; its sort is unchecked against measurements", "r²SCAN": 0.29, "RPBE": 0.31, "PBEsol": 0.31}], "agreement": {"margin": 0.1, "all methods": {"on_each_member's_sign": {"agree": 3, "disagree": 0, "too_close_to_tell": 1}, "on_each_pair's_order": {"agree": 5, "disagree": 0, "too_close_to_tell": 1}}, "RPBE against r²SCAN": {"on_each_member's_sign": {"agree": 3, "disagree": 0, "too_close_to_tell": 1}, "on_each_pair's_order": {"agree": 5, "disagree": 0, "too_close_to_tell": 1}, "mean_difference": -0.0325, "mean_absolute_difference_as_percent_of_the_mean_size": 13.5, "mean_absolute_difference_in_changes_between_members_as_percent_of_their_mean_size": 19.9}, "PBEsol against r²SCAN": {"on_each_member's_sign": {"agree": 3, "disagree": 0, "too_close_to_tell": 1}, "on_each_pair's_order": {"agree": 5, "disagree": 0, "too_close_to_tell": 1}, "mean_difference": -0.0375, "mean_absolute_difference_as_percent_of_the_mean_size": 15.1, "mean_absolute_difference_in_changes_between_members_as_percent_of_their_mean_size": 24.7}}}]}